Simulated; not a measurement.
{"fragment": "CH3C(O)CHC(CH2)O", "formula": "C5H6O2", "face": "Mo(111)", "about": "Part of a network of reactions for the thermal atomic layer deposition of Mo on itself. The slab was cut from the crystal at rev-vdW-DF2's lattice (a = 3.149 Å), and is 9.7 Å thick, with its lowest 50% of atoms held. In rev-vdW-DF2 its surface energy is 8% above that of the lowest face that was tried, (110). In rev-vdW-DF2's tests of this slab with Cl, CO and an adatom, a finer k-mesh than the energies' moved an energy of adsorption by up to 0.03 eV (1.5%), a wider cell (where the site was the same) by 0.010 eV (0.6%), and more held layers by 0.06 eV (3.7%), where the percentages are of those energies' mean size.", "method": "Plane-wave PAW DFT. rev-vdW-DF2 made the structures and vibrations, from starts that learned potentials proposed, and r²SCAN+rVV10, optB88-vdW and RPBE are single points on those structures. optB88-vdW is close kin to rev-vdW-DF2, so their agreement shows little, and RPBE has no dispersion, so it binds large fragments too weakly. A star marks what is adsorbed. Each fragment is alone in its cell on a clean face, where a film that grows is crowded and rough. Energies are electronic, with no zero-point energy unless they say so. The slab is Mo84, with its lowest 42 atoms held, in a cell of 1.20 nm² by 27.5 Å, with a dipole correction. Its k-mesh is 2×2 shifted for structures and 3×3 shifted for energies, which are extrapolated from a Gaussian smearing of 0.2 eV. Each energy had a search for lower electronic states. rev-vdW-DF2's also tested for a magnet, and the other methods have spin only where it found one. Free molecules and solids were relaxed in rev-vdW-DF2 too, in cells and meshes of their own, and each method has one cutoff for them and the slab. Atoms count as bonded within 1.22 times the sum of their covalent radii plus 0.1 Å, and hollows of different stacking aren't told apart. Wavenumbers are with the slab held still, so by the reduced mass the stretch of a bond to one of its atoms is too low, by up to about half where that atom is much the lighter.", "search": "The learned potential PET-MAD relaxed 112 starts, which were made by docking it at random sites. It then tried 96 changes to the lowest. Another learned potential relaxed 144 more starts. DFT relaxed 5 of the proposed structures.", "known_errors": ["Against 9 binding energies of H, O and small molecules on Ru, Rh and Ir, derived from measurements, the mean absolute error was 0.33 eV (29% of the mean size) in rev-vdW-DF2, 0.49 (43%) in r²SCAN+rVV10, 0.33 (29%) in optB88-vdW and 0.29 (25%) in RPBE. In rev-vdW-DF2, all of them were too strong. RPBE's error is mostly that of NH₃ and two alkanes, which it binds too weakly or not at all. In rev-vdW-DF2, 7 differences between them of over 0.2 eV (0.61 on average) were 25% off, and 100% had the right sign. So rev-vdW-DF2 missed our pass mark (0.2 eV and 25%, with differences under 50% off and 85% right in sign). Trends between faces are barely tested. No measured case had a halogen, a precursor or a large ligand, or was on Mo or a compound.", "A random 75 early fragments were searched again, about three times as hard and from another seed. In rev-vdW-DF2 that found a state over 0.1 eV lower (3% of a mean formation energy) in 6 of them, by at most 0.8 eV. The larger ones among them had had about 50 to 65 starts on PET-MAD, where later ones have 112."], "first_starts_that_became_something_else_on_PET-MAD": {"CH3CCHC(CH2)O* + O*": 1}, "formation_energy_eV": {"reaction": "5 CH4(g) + 2 H2O(g) → CH3C(O)CHC(CH2)O* + 9 H2(g)", "rev-vdW-DF2": 2.47, "r²SCAN+rVV10": 2.81, "optB88-vdW": 2.32, "RPBE": 4.96, "range": "2.64 eV, 84% of their mean size (0.49 eV without RPBE)", "signs": "agree"}, "in_rev-vdW-DF2": {"bonded": "C to 1 Mo (×3); O to 2 Mo (×2); C to 2 Mo", "bonds_to_the_slab_Å": {"C1–Mo(s)": [2.26], "C4–Mo(s)": [2.68], "O5–Mo(s)": [2.13, 2.23], "C6–Mo(s)": [2.51], "C8–Mo(s)": [2.41, 2.6], "O13–Mo(s)": [2.13, 2.17]}, "own_bonds_Å": {"C1–C4": 1.42, "C4–O5": 1.35, "C4–C6": 1.45, "C6–C8": 1.43, "C8–C9": 1.51, "C8–O13": 1.38}, "bader_charge_e": -1.63, "bader_charges_e": {"C1": -0.26, "C4": 0.54, "O5": -1.15, "C6": -0.15, "C8": 0.35, "C9": 0.02, "O13": -1.11}, "work_function_eV": {"clean": 4.27, "with_it": 3.87}, "d_band_centre_of_the_bonded_atoms_when_clean_eV": -0.14, "largest_move_of_a_slab_atom_Å": 0.16, "wavenumbers_cm-1": "80 108 157 186 214 217 251 287 314 341 372 409 474 520 568 597 653 691 780 822 873 954 977 1000 1095 1230 1246 1278 1349 1389 1399 1415 1439 2895 2951 2976 2999 3040 3086", "poses_and_their_eV_above_it_on_the_structures_mesh": [["C to 1 Mo (×3); O to 2 Mo (×2); C to 2 Mo", 0.0], ["C to 1 Mo (×4); O to 2 Mo (×2); C to 2 Mo", 0.0], ["C to 2 Mo (×2); O to 1 Mo (×2); C to 1 Mo", 0.09], ["C to 2 Mo (×2); C to 1 Mo (×2); O to 1 Mo; O to 2 Mo", 0.23], ["C to 1 Mo (×3); O to 1 Mo; O to 2 Mo", 0.24]], "structure_Å": "C1 0.00 0.00 2.20; H2 -1.03 0.23 2.49; H3 0.78 0.52 2.77; C4 0.25 -1.33 1.77; O5 -0.81 -2.04 1.34; C6 1.57 -1.93 1.91; H7 2.24 -1.37 2.56; C8 1.90 -3.31 1.74; C9 2.96 -3.90 2.64; H10 3.32 -4.86 2.25; H11 2.55 -4.05 3.66; H12 3.84 -3.23 2.74; O13 0.97 -4.25 1.32; Mo(s) 0.06 0.74 0.07; Mo(s) -1.64 -1.34 -0.62; Mo(s) -0.75 -3.76 0.09; Mo(s) 3.28 -2.22 0.10; Mo(s) 1.72 -4.24 -0.68"}, "run_times": ["a search for a fragment's poses with the learned potential PET-MAD (97 atoms): 627 s on 16 vCPUs (AMD EPYC).", "relaxations with a learned potential, and not DFT (97 atoms): 24 s on one shared H100.", "rev-vdW-DF2 relaxation of a slab, 6 runs (84 to 97 atoms): 71 to 264 s each on 16 vCPUs (AMD EPYC, Intel Xeon).", "rev-vdW-DF2 single point on a slab, with a search for lower electronic states, 4 runs (84 to 97 atoms): 73 to 1,053 s each on 16 vCPUs (AMD EPYC, Intel Xeon).", "r²SCAN+rVV10 single point on a slab, with a search for lower electronic states, 2 runs (84 to 97 atoms): 220 to 494 s each on 16 vCPUs (AMD EPYC, Intel Xeon).", "optB88-vdW single point on a slab, with a search for lower electronic states, 2 runs (84 to 97 atoms): 70 to 132 s each on 16 vCPUs (AMD EPYC, Intel Xeon).", "RPBE single point on a slab, with a search for lower electronic states, 2 runs (84 to 97 atoms): 80 to 93 s each on 16 vCPUs (AMD EPYC).", "rev-vdW-DF2 force constants of an adsorbate by finite differences in the DFT code, 3 runs (97 atoms): 592 to 2,582 s each on 16 vCPUs (AMD EPYC, Intel Xeon)."]}